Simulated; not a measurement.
{"material": "amorphous Al₅₅La₃₁Si₁₄ oxynitride with 16% N", "family": "silicate glasses and oxynitrides", "design": {"base": "Al", "second": "La", "second_percent": 31, "third": "Si", "third_percent": 14, "fourth": null, "fourth_percent": 0, "nitrogen": 16}, "nominal_atomic_percent": {"Al": 22.42, "La": 12.63, "N": 9.48, "O": 49.77, "Si": 5.71}, "method": "One cell of this glass, which learned potentials quenched from the melt and DFT then relaxed. One cell's values scatter about the glass's. Springs kept the hot anions from pairing. So fast a quench leaves more disorder than a real glass has, and the composition may really crystallise or unmix. VASP then calculated the cells in r²SCAN+rVV10 at one k-point, without spin. A cell counts as relaxed if no force is over 0.15 eV/Å. A learned potential proposes how the ions follow a strain or a field, and directions in which it slides are pinned. That can leave one cell's modulus a fifth too high. The moduli are Voigt's averages, an upper bound. Neighbours are counted within 1.32 times the cation's usual distance to its three nearest anions, and their means are over the cations. The mean bond length averages each kind of bond's median. The formation energy is from the elements' crystals and molecules, whose runs had their own cutoff and k-meshes, with no correction. The electrons' responses are plain r²SCAN's. The spectrum is of independent electrons on a finer mesh, with the empty bands raised by HSE06's shift. Tauc's line is fitted where α is 30,000 to 200,000 per cm, and no gap is given where it ends well below the cells' lowest transitions. The index is at 633 nm, from ε∞ in a finite field, with that spectrum's dispersion.", "check_against_measurements": {"summary": "Against measurements on dense films and bulk glasses of oxides and oxynitrides, this method's mean error, and its root-mean-square error in a change, were: density 1% low and 5% (45 cases); Young's modulus 18% low and 21% (29 cases); index 1% high and 3% (34 cases); dielectric constant κ 3% low and 37% (76 cases); Tauc gap 13% low and 23% (31 cases, and 1 with no value). Over amorphous materials of all sorts, they were 1% high and 2% for 50 bond lengths, and 1% high and 13% for 53 coordination numbers. No formation energy or thermal conductivity was compared.", "properties": {"density": {"bar": "met", "least_change_taken_as_resolved": "12%"}, "Young's modulus": {"bar": "missed, with an error in a change of 21% (23% among films), against a bar of 11% and 64% for predicting no change", "least_change_taken_as_resolved": "26%"}, "refractive index": {"bar": "missed, with an error in a change of 4.1% among films, against a bar of 3.5% and 19% for predicting no change", "least_change_taken_as_resolved": "7%"}, "dielectric constant κ": {"bar": "missed, with an error in a change of 37% (45% among films), against a bar of 15% and 90% for predicting no change", "least_change_taken_as_resolved": "57%"}, "Tauc gap": {"bar": "missed, with an error in a change of 23%, against a bar of 9% and 39% for predicting no change", "least_change_taken_as_resolved": "26%"}, "mean bond length": {"bar": "missed, with an error in a change of 2.7% among films, against a bar of 2% and 22% for predicting no change", "least_change_taken_as_resolved": "4%"}, "mean coordination number": {"bar": "missed, with an error in a change of 13% (15% among films), against a bar of 10% and 69% for predicting no change", "least_change_taken_as_resolved": "17%"}}}, "atoms_in_the_cell": {"Al": 22, "La": 13, "N": 9, "O": 49, "Si": 5}, "density_g_per_cm3": 4.321, "youngs_modulus_gpa": 103.955, "mean_coordination": 5.05, "mean_bond_length_angstrom": 2.108, "formation_energy_ev_per_atom": -3.054, "static_dielectric_constant": 13.647, "refractive_index": 1.874, "tauc_gap_ev": 4.805, "bulk_modulus_gpa": 90.076, "shear_modulus_gpa": 39.749, "electronic_dielectric_constant": 3.425, "hse06_gap_between_levels_at_gamma_ev": 4.712, "failures": [], "structure_from_the_learned_potential": {"cubic_cell_side_angstrom": 11.006, "positions_angstrom": {"Al": [[10.011, 3.577, 2.603], [1.842, 10.05, 9.04], [4.706, 3.226, 9.963], [7.795, 7.965, 6.134], [10.064, 1.558, 4.955], [4.789, 1.502, 3.928], [9.788, 8.841, 0.822], [5.432, 5.162, 1.439], [1.429, 7.185, 8.853], [5.586, 9.016, 7.977], [1.916, 7.926, 0.696], [2.301, 8.424, 3.73], [5.273, 9.642, 5.037], [7.455, 4.862, 5.883], [4.543, 0.608, 9.706], [8.171, 8.74, 9.008], [5.446, 0.966, 1.403], [2.957, 10.661, 1.53], [9.418, 6.24, 8.131], [7.418, 3.83, 8.766], [2.061, 5.814, 6.857], [2.967, 4.802, 1.284]], "La": [[0.458, 4.361, 10.613], [4.487, 3.333, 6.782], [5.449, 8.847, 1.427], [8.307, 10.273, 3.174], [5.002, 6.474, 4.491], [10.611, 9.411, 6.607], [2.008, 4.268, 4.051], [4.564, 6.5, 9.637], [9.798, 0.803, 10.128], [8.193, 6.192, 0.466], [10.492, 7.187, 3.434], [2.12, 0.525, 5.281], [7.205, 0.918, 7.351]], "N": [[0.268, 2.183, 3.569], [1.53, 7.572, 6.962], [6.496, 4.351, 4.433], [8.884, 7.869, 7.592], [3.579, 8.82, 5.123], [1.813, 3.522, 1.71], [2.188, 8.465, 9.932], [2.899, 8.876, 2.004], [5.861, 6.708, 0.688]], "O": [[2.518, 5.743, 8.567], [10.934, 6.252, 9.043], [6.925, 4.336, 1.734], [5.303, 0.403, 5.184], [2.221, 6.144, 0.47], [8.94, 8.45, 4.892], [6.024, 8.771, 3.721], [0.569, 2.346, 9.276], [2.965, 3.236, 9.491], [10.534, 2.471, 1.064], [5.791, 4.45, 9.224], [8.992, 8.202, 10.427], [5.37, 10.582, 8.576], [5.023, 2.016, 8.53], [6.474, 8.11, 9.157], [3.6, 2.506, 4.681], [8.317, 10.459, 8.642], [6.428, 9.204, 6.401], [2.406, 2.092, 7.172], [9.199, 5.371, 6.44], [0.796, 4.718, 6.285], [4.177, 8.039, 7.619], [4.347, 4.4, 0.277], [5.227, 1.872, 10.952], [8.497, 5.161, 9.197], [1.574, 0.692, 1.456], [8.729, 8.05, 2.055], [0.122, 0.587, 5.987], [9.726, 2.949, 5.959], [7.0, 3.642, 7.049], [2.691, 0.622, 9.387], [1.861, 6.675, 3.735], [6.705, 10.804, 1.597], [10.399, 4.77, 4.125], [0.83, 9.217, 4.354], [9.97, 5.025, 1.524], [8.622, 0.531, 5.088], [8.521, 2.843, 3.152], [3.456, 5.311, 5.895], [9.625, 10.527, 1.107], [6.798, 6.509, 6.012], [0.246, 8.0, 1.25], [4.098, 0.531, 2.635], [8.091, 2.257, 9.125], [4.096, 5.192, 2.646], [0.139, 10.321, 8.88], [2.377, 10.023, 7.268], [4.26, 10.668, 0.275], [5.971, 2.178, 2.806]], "Si": [[2.081, 2.076, 8.766], [0.898, 2.072, 1.951], [7.03, 3.454, 3.126], [10.315, 4.394, 5.728], [2.897, 8.564, 6.692]]}}, "structure_relaxed_by_dft": {"cubic_cell_side_angstrom": 10.985, "positions_angstrom": {"Al": [[10.007, 3.543, 2.594], [1.823, 10.034, 9.059], [4.692, 3.229, 9.949], [7.755, 7.94, 6.117], [10.097, 1.541, 4.967], [4.792, 1.527, 3.944], [9.8, 8.809, 0.811], [5.461, 5.098, 1.462], [1.404, 7.168, 8.846], [5.567, 8.987, 7.983], [1.925, 7.895, 0.717], [2.271, 8.408, 3.737], [5.259, 9.634, 5.04], [7.432, 4.873, 5.81], [4.525, 0.612, 9.702], [8.156, 8.729, 9.002], [5.423, 0.978, 1.417], [2.966, 10.622, 1.549], [9.391, 6.227, 8.103], [7.359, 3.839, 8.68], [2.046, 5.83, 6.825], [2.986, 4.764, 1.278]], "La": [[0.47, 4.346, 10.601], [4.412, 3.399, 6.853], [5.502, 8.844, 1.408], [8.341, 10.268, 3.155], [5.009, 6.495, 4.408], [10.551, 9.431, 6.576], [2.021, 4.26, 4.046], [4.496, 6.497, 9.675], [9.733, 0.816, 10.103], [8.186, 6.166, 0.447], [10.435, 7.147, 3.437], [2.193, 0.517, 5.317], [7.151, 0.907, 7.318]], "N": [[0.285, 2.16, 3.557], [1.498, 7.581, 6.957], [6.615, 4.493, 4.249], [8.846, 7.857, 7.574], [3.545, 8.845, 5.132], [1.818, 3.504, 1.699], [2.18, 8.441, 9.932], [2.921, 8.842, 2.024], [5.869, 6.685, 0.777]], "O": [[2.51, 5.735, 8.535], [10.899, 6.218, 9.034], [6.945, 4.199, 1.572], [5.301, 0.413, 5.194], [2.27, 6.125, 0.462], [8.902, 8.408, 4.868], [6.004, 8.764, 3.717], [0.542, 2.351, 9.263], [2.942, 3.242, 9.499], [10.531, 2.457, 1.049], [5.721, 4.462, 9.13], [9.005, 8.178, 10.395], [5.328, 10.557, 8.565], [5.002, 2.013, 8.531], [6.453, 8.117, 9.198], [3.621, 2.538, 4.719], [8.279, 10.444, 8.62], [6.405, 9.186, 6.403], [2.399, 2.092, 7.182], [9.172, 5.367, 6.41], [0.794, 4.711, 6.274], [4.158, 8.014, 7.625], [4.366, 4.412, 0.265], [5.197, 1.882, 10.948], [8.441, 5.154, 9.143], [1.587, 0.67, 1.43], [8.707, 8.044, 2.033], [0.19, 0.605, 6.003], [9.713, 2.929, 5.954], [6.936, 3.636, 6.95], [2.669, 0.629, 9.41], [1.845, 6.657, 3.732], [6.715, 10.827, 1.609], [10.38, 4.735, 4.109], [0.787, 9.186, 4.341], [9.933, 5.004, 1.526], [8.681, 0.474, 5.118], [8.527, 2.757, 3.105], [3.444, 5.349, 5.855], [9.642, 10.499, 1.093], [6.74, 6.496, 6.012], [0.256, 7.947, 1.272], [4.078, 0.548, 2.662], [8.021, 2.27, 9.069], [4.106, 5.101, 2.658], [0.12, 10.308, 8.897], [2.374, 10.014, 7.298], [4.269, 10.654, 0.298], [5.955, 2.189, 2.816]], "Si": [[2.061, 2.07, 8.775], [0.917, 2.047, 1.943], [7.068, 3.437, 3.032], [10.294, 4.377, 5.718], [2.879, 8.556, 6.703]]}}, "run_times": ["melt and quench on the learned potential PET-MAD-S 1.6 (with VASP's single points, to correct its pressure), 6 runs (98 to 103 atoms): 6,099 to 7,184 s each on 4 vCPUs (AMD EPYC).", "r²SCAN+rVV10 relaxation in VASP, 6 runs (98 to 103 atoms): 336 to 1,389 s each on 16 vCPUs (AMD EPYC, Intel Xeon).", "r²SCAN response to a field in VASP, 4 runs (98 to 103 atoms): 889 to 2,263 s each on 16 vCPUs (AMD EPYC, Intel Xeon).", "r²SCAN response to a field in VASP (again, by damped steps, as the Born charges had missed their sum rule) (103 atoms): 2,690 s on 16 vCPUs (AMD EPYC).", "r²SCAN+rVV10 force constants in VASP, 4 runs (98 to 103 atoms): 784 to 1,348 s each on 16 vCPUs (AMD EPYC, Intel Xeon).", "r²SCAN+rVV10 elastic constants in VASP, 6 runs (98 to 103 atoms): 1,404 to 2,096 s each on 16 vCPUs (AMD EPYC, Intel Xeon).", "HSE06 levels in VASP, 4 runs (98 to 103 atoms): 210 to 270 s each on 16 vCPUs (AMD EPYC, Intel Xeon).", "r²SCAN optical spectrum in VASP, 4 runs (98 to 103 atoms): 673 to 904 s each on 16 vCPUs (AMD EPYC, Intel Xeon)."]}